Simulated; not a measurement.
{"material": "amorphous HfO₂", "defect": "interstitial C", "method": "These results are calculated by density functional theory, in the hybrid HSE06 unless a key names another functional. The film is modelled by 6 periodic cells, with no surface, which were chosen from 12 for a low energy and a wide gap. First the learned potential PET-MAD-S 1.6 quenched them from the melt at about 70 K/ps, with springs to keep hot anions from pairing. r²SCAN then aged each by keeping whichever of over 100 local disturbances lowered it, and r²SCAN+rVV10 relaxed it to zero stress. Plain r²SCAN then relaxed its atoms once more. Each site is a random hollow of a cell. The film only relaxes about the defect, and isn't melted or annealed with it, so an impurity that was there during growth may be bonded otherwise. The search can move the defect by a bond or more, and to another place at each charge. Our plane-wave PAW DFT code relaxed each charge at fixed volume and spin, first in r²SCAN (500 eV) from distorted starts and from the neighbouring charges' structures, and then in HSE06 (450 eV) from the best of those, at Γ. Spin–orbit coupling and zero-point motion are left out. Charged cells have Kumagai and Oba's correction, and vertical levels that of Gake et al., both in our own code, with the film's dielectric constants from perturbation theory in r²SCAN, at Γ in one to three of its cells.", "known_error": "In our tests, mostly on vacancies, H and main-group guests in oxides and nitrides, a site's thermodynamic level in HSE06 moved by 0.05 eV in VASP at the same structures (root mean square), by 0.2 in a cell four times as large, and by 0.2 with 60% more starts, which moved a mean of six sites by 0.1. Most hardly moved, and a few by 1 eV or more. Those starts moved HSE06's vertical levels by 0.4 eV, and formation energies in both HSE06 and r²SCAN by 0.2, apart from two sites in Si₃N₄. Where we compared them, HSE06's gaps of such cells lay from about 1.5 eV under measured ones (SiO₂ and AlN) to about 1 over (Nb₂O₅), so whether a level near an edge is in a real film's gap isn't settled.", "check_against_measurements": "In HSE06, eleven vertical levels in amorphous oxides were 0.9 eV from measured absorption, photoemission and detrapping energies (root mean square), which misses our bar of 0.6, though an absorption also has the attraction that these leave out. The error in a change was 1.2 eV, against 2.1 for predicting none. HSE06's thermodynamic levels in two silicate glasses failed against redox potentials in melts: under 80% of pairs were in order, and changes were worse than predicting none. A melt compensates each charge and these cells don't, and the errors follow the defect's charge, by about 1 eV for each unit.", "definitions": "A level is the Fermi level at which two relaxed charges are equal in energy, whatever barrier lies between them. A vertical level keeps the atoms of its first charge, and has no attraction between electron and hole. Each method's edges are its own highest filled and lowest empty levels of the same cell with nothing added. They can be tail states, and they and the film's own traps can lie on the miscoordinated atoms that a fast quench leaves. U is the level at which a charge gains an electron less that at which it loses one. It is given only at sites where every carrier is on or beside the defect, and the spin on the C changes in both steps with no bond between anions made or broken, so its mean needn't be the difference of the mean levels. A carrier counts as spread if under about half of it lies in a sphere of 15 atoms' volume. So small a cell can't hold a shallow, hydrogen-like state. A state with no unpaired electron is spin-restricted. Each method has its own state of each charge, which is the lowest that it found, except that one with a spread carrier has to be 0.7 eV lower to count, and one with a carrier trapped elsewhere 0.5 eV. Charges that weren't tried can be lower, as the film itself can trap further carriers. A bond is any contact within 0.45 Å of the covalent radii's sum that no third atom bridges at over 80°. Formation energies have the Fermi level at the method's own valence edge, and exchange atoms with graphite. They leave out what the glass itself gained, where undoing the defect shows a gain. If the C held all the change, its formal valence would be the charge. An atom's spin or share is that in its Voronoi cell.", "charges_tried": ["+4", "+3", "+2", "+1", "0", "−1", "−2", "−3", "−4"], "site": "4 of 6", "place_angstrom": [9.22, 6.96, 0.72], "the_host_cells_atoms_by_number_of_bonds_in_r2scan": {"Hf": {"5": 1, "6": 12, "7": 23}, "O": {"2": 1, "3": 48, "4": 23}}, "structure_before_relaxing_made_from_the_r2scan_host": {"lattice_angstrom": [[10.731, 0.354, -0.204], [0.352, 11.184, -0.263], [-0.196, -0.263, 11.079]], "positions_angstrom": {"Hf1": [8.15, 4.39, 10.36], "Hf2": [6.52, 8.17, 0.96], "Hf3": [5.05, 9.75, 4.28], "Hf4": [5.68, 4.62, 1.51], "Hf5": [9.13, 2.59, 6.93], "Hf6": [9.93, 0.0, 9.22], "Hf7": [9.82, 0.9, 3.98], "Hf8": [9.76, 9.43, 1.29], "Hf9": [4.0, 7.22, 2.78], "Hf10": [4.37, 0.43, 7.4], "Hf11": [1.1, 4.89, 3.71], "Hf12": [6.21, 9.71, 9.57], "Hf13": [2.88, 9.16, 7.96], "Hf14": [6.88, 1.65, 9.15], "Hf15": [8.8, 4.62, 2.67], "Hf16": [0.75, 5.02, 8.54], "Hf17": [2.84, 2.95, 1.49], "Hf18": [4.22, 3.53, 9.6], "Hf19": [8.93, 1.56, 1.19], "Hf20": [5.09, 0.73, 1.25], "Hf21": [7.72, 10.66, 6.11], "Hf22": [0.79, 6.07, 0.69], "Hf23": [3.02, 6.62, 5.92], "Hf24": [1.5, 8.84, 3.81], "Hf25": [3.48, 6.77, 10.52], "Hf26": [1.32, 0.41, 6.57], "Hf27": [8.81, 7.66, 9.38], "Hf28": [3.44, 3.35, 5.3], "Hf29": [8.58, 8.11, 4.08], "Hf30": [6.67, 1.88, 3.67], "Hf31": [6.2, 4.93, 4.94], "Hf32": [9.03, 5.56, 6.01], "Hf33": [1.25, 0.03, 1.23], "Hf34": [10.7, 8.42, 6.75], "Hf35": [1.67, 1.64, 9.66], "Hf36": [5.88, 6.75, 8.15], "O37": [5.63, 9.95, 0.49], "O38": [5.1, 6.67, 1.01], "O39": [7.47, 6.11, 9.5], "O40": [10.81, 1.42, 2.28], "O41": [2.19, 3.48, 8.79], "O42": [7.95, 0.95, 5.09], "O43": [9.07, 11.05, 2.36], "O44": [10.54, 1.93, 5.62], "O45": [8.76, 2.49, 3.21], "O46": [7.03, 6.04, 6.59], "O47": [2.13, 6.72, 3.82], "O48": [0.91, 9.97, 7.49], "O49": [4.83, 2.74, 2.04], "O50": [7.5, 5.55, 1.09], "O51": [7.88, 6.13, 4.14], "O52": [3.53, 10.28, 5.97], "O53": [2.49, 0.38, 8.3], "O54": [5.38, 7.78, 9.98], "O55": [5.5, 0.1, 5.78], "O56": [1.67, 4.58, 1.75], "O57": [1.22, 2.21, 0.44], "O58": [6.34, -0.13, 8.14], "O59": [2.55, 7.16, 1.2], "O60": [5.06, 2.26, 8.2], "O61": [8.18, 8.28, 2.1], "O62": [4.12, 7.58, 7.42], "O63": [6.98, 1.55, 1.65], "O64": [10.22, 4.3, 7.11], "O65": [2.44, 3.2, 3.6], "O66": [2.91, 1.73, 6.24], "O67": [9.73, 9.28, 8.5], "O68": [1.78, 5.71, 10.11], "O69": [10.23, 11.03, 0.0], "O70": [3.05, 0.75, 1.72], "O71": [9.72, 6.76, 7.74], "O72": [7.91, 3.78, 5.74], "O73": [10.1, 5.19, 10.02], "O74": [3.5, 1.85, 10.62], "O75": [8.49, 0.78, 7.7], "O76": [9.36, 9.54, 5.64], "O77": [4.84, 5.41, 3.28], "O78": [4.58, 10.01, 8.48], "O79": [1.73, 8.3, 5.84], "O80": [1.09, 10.66, 4.57], "O81": [3.34, 9.27, 3.18], "O82": [6.86, 3.97, 3.11], "O83": [3.91, 4.5, 0.41], "O84": [5.89, 0.49, 10.49], "O85": [5.64, 8.46, 2.71], "O86": [1.08, 9.51, 1.84], "O87": [5.39, 2.95, 4.89], "O88": [10.1, 4.61, 4.29], "O89": [6.19, 3.38, 10.49], "O90": [7.15, 8.39, 8.21], "O91": [10.33, 7.99, -0.09], "O92": [2.65, 8.36, 9.71], "O93": [4.42, 7.64, 4.81], "O94": [6.98, 9.12, 4.89], "O95": [10.78, 1.75, 8.21], "O96": [1.06, -0.29, 10.27], "O97": [4.49, 5.06, 6.08], "O98": [8.91, 12.51, 9.95], "O99": [8.02, 9.16, -0.31], "O100": [4.52, 5.47, 9.13], "O101": [-0.42, 8.39, 3.39], "O102": [1.52, 6.6, 7.56], "O103": [5.43, 0.21, 3.24], "O104": [2.0, 4.79, 5.6], "O105": [8.94, 3.34, 11.97], "O106": [10.29, 6.02, 2.15], "O107": [8.04, 3.32, 8.59], "O108": [10.03, 7.14, 5.25], "C109": [9.22, 6.96, 0.72]}}, "gap_in_hse06_ev": 5.55, "gap_in_r2scan_ev": 4.42, "levels": [{"charges": "+4/+3", "above_valence_edge_in_hse06_ev": 3.85, "below_conduction_edge_in_hse06_ev": 1.7, "above_valence_edge_in_r2scan_ev": 2.99}, {"charges": "+3/+2", "above_valence_edge_in_hse06_ev": 2.41, "below_conduction_edge_in_hse06_ev": 3.14, "above_valence_edge_in_r2scan_ev": 1.64}, {"charges": "+2/+1", "above_valence_edge_in_hse06_ev": 3.64, "below_conduction_edge_in_hse06_ev": 1.91, "above_valence_edge_in_r2scan_ev": 2.78}, {"charges": "+1/0", "above_valence_edge_in_hse06_ev": 3.28, "below_conduction_edge_in_hse06_ev": 2.27, "above_valence_edge_in_r2scan_ev": 2.51}, {"charges": "0/−1", "above_valence_edge_in_hse06_ev": 3.62, "below_conduction_edge_in_hse06_ev": 1.93, "above_valence_edge_in_r2scan_ev": 2.72}, {"charges": "−1/−2", "above_valence_edge_in_hse06_ev": 3.45, "below_conduction_edge_in_hse06_ev": 2.1, "above_valence_edge_in_r2scan_ev": 2.73}, {"charges": "−2/−3", "above_valence_edge_in_hse06_ev": 4.74, "below_conduction_edge_in_hse06_ev": 0.81, "above_valence_edge_in_r2scan_ev": 3.8}, {"charges": "−3/−4", "above_valence_edge_in_hse06_ev": 3.24, "below_conduction_edge_in_hse06_ev": 2.31, "above_valence_edge_in_r2scan_ev": 2.52}, {"charges": "+4/+2", "above_valence_edge_in_hse06_ev": 3.13, "below_conduction_edge_in_hse06_ev": 2.42, "above_valence_edge_in_r2scan_ev": 2.32}, {"charges": "+2/0", "above_valence_edge_in_hse06_ev": 3.46, "below_conduction_edge_in_hse06_ev": 2.09, "above_valence_edge_in_r2scan_ev": 2.64}, {"charges": "0/−2", "above_valence_edge_in_hse06_ev": 3.53, "below_conduction_edge_in_hse06_ev": 2.02, "above_valence_edge_in_r2scan_ev": 2.73}, {"charges": "−2/−4", "above_valence_edge_in_hse06_ev": 3.99, "below_conduction_edge_in_hse06_ev": 1.56, "above_valence_edge_in_r2scan_ev": 3.16}], "vertical_levels": [{"from_charge": "+3", "to_charge": "+4", "above_valence_edge_in_hse06_ev": 1.23, "below_conduction_edge_in_hse06_ev": 4.32}, {"from_charge": "+3", "to_charge": "+2", "above_valence_edge_in_hse06_ev": 4.65, "below_conduction_edge_in_hse06_ev": 0.9}, {"from_charge": "+2", "to_charge": "+3", "above_valence_edge_in_hse06_ev": -0.36, "below_conduction_edge_in_hse06_ev": 5.91, "notes_on_hse06": ["Here it lies within the valence band."]}, {"from_charge": "+2", "to_charge": "+1", "above_valence_edge_in_hse06_ev": 5.24, "below_conduction_edge_in_hse06_ev": 0.31}, {"from_charge": "+1", "to_charge": "+2", "above_valence_edge_in_hse06_ev": 1.48, "below_conduction_edge_in_hse06_ev": 4.07}, {"from_charge": "+1", "to_charge": "0", "above_valence_edge_in_hse06_ev": 4.61, "below_conduction_edge_in_hse06_ev": 0.94}, {"from_charge": "0", "to_charge": "+1", "above_valence_edge_in_hse06_ev": 1.71, "below_conduction_edge_in_hse06_ev": 3.84}, {"from_charge": "−1", "to_charge": "0", "above_valence_edge_in_hse06_ev": 1.99, "below_conduction_edge_in_hse06_ev": 3.56}, {"from_charge": "−1", "to_charge": "−2", "above_valence_edge_in_hse06_ev": 4.53, "below_conduction_edge_in_hse06_ev": 1.02}, {"from_charge": "−2", "to_charge": "−1", "above_valence_edge_in_hse06_ev": 2.34, "below_conduction_edge_in_hse06_ev": 3.21}, {"from_charge": "−3", "to_charge": "−2", "above_valence_edge_in_hse06_ev": 1.72, "below_conduction_edge_in_hse06_ev": 3.83}, {"from_charge": "−3", "to_charge": "−4", "above_valence_edge_in_hse06_ev": 4.56, "below_conduction_edge_in_hse06_ev": 0.99}, {"from_charge": "−4", "to_charge": "−3", "above_valence_edge_in_hse06_ev": 2.11, "below_conduction_edge_in_hse06_ev": 3.44}], "u_by_charge_in_hse06_ev": {"+3": -1.44, "+2": 1.23, "+1": -0.35, "0": 0.34, "−1": -0.17, "−2": 1.29, "−3": -1.49}, "states_in_hse06": [{"charge": "+4", "unpaired_electrons": 0, "lowest_of_the_charges_tried_at_fermi_levels": "below 3.13 eV", "formation_energy_in_r2scan_ev": -5.71, "correction_included_in_hse06_ev": 1.59, "bonds_of_the_added_C": "O at 1.26, O at 1.26, O at 1.29 Å", "unpaired_electrons_tried_in_either_method": [0], "starts": {"HSE06": 1, "r²SCAN": 13}, "largest_force_ev_per_angstrom": 0.038, "relaxed_positions_of_atoms_that_moved_over_0.15_angstrom": {"Hf1": [7.9, 4.36, 10.32], "Hf4": [5.73, 4.53, 1.73], "Hf5": [9.31, 2.63, 7.03], "Hf7": [9.87, 1.04, 3.86], "Hf8": [9.7, 9.24, 1.23], "Hf13": [2.76, 9.15, 8.38], "Hf14": [6.85, 1.58, 9.0], "Hf15": [8.8, 4.62, 2.98], "Hf16": [1.14, 5.18, 8.17], "Hf19": [8.86, 1.26, 1.13], "Hf21": [7.78, 10.8, 5.93], "Hf22": [0.94, 6.12, 0.78], "Hf23": [3.08, 6.89, 6.0], "Hf24": [1.45, 8.73, 3.68], "Hf25": [3.58, 6.67, 10.61], "Hf26": [1.47, 0.1, 6.27], "Hf28": [3.35, 3.48, 5.67], "Hf30": [6.23, 1.72, 3.84], "Hf31": [6.23, 4.88, 5.1], "Hf32": [9.06, 5.59, 6.18], "Hf33": [1.32, -0.4, 1.19], "Hf35": [1.73, 1.63, 9.45], "O38": [5.28, 6.59, 1.05], "O40": [10.92, 1.2, 1.98], "O41": [2.35, 3.48, 8.62], "O42": [7.95, 1.02, 4.79], "O43": [9.2, 10.95, 2.29], "O44": [10.59, 1.72, 5.69], "O45": [9.17, 2.63, 2.82], "O49": [4.78, 2.7, 2.23], "O50": [7.68, 5.04, 1.22], "O52": [3.65, 10.29, 5.77], "O53": [2.44, 0.4, 8.13], "O55": [5.56, 0.38, 5.58], "O57": [0.99, 2.8, 0.14], "O58": [6.29, -0.18, 7.98], "O59": [2.71, 6.97, 1.28], "O61": [8.12, 8.14, 2.08], "O62": [4.12, 7.75, 7.55], "O63": [6.93, 1.44, 1.77], "O64": [10.34, 4.37, 7.3], "O65": [2.5, 3.45, 3.89], "O69": [10.34, 10.81, -0.09], "O70": [2.9, 0.84, 1.61], "O71": [9.93, 6.77, 7.85], "O72": [8.02, 3.79, 5.89], "O73": [10.24, 4.65, 10.47], "O74": [3.35, 1.92, 10.71], "O77": [5.02, 5.44, 3.4], "O79": [1.63, 8.42, 5.68], "O80": [1.12, 10.65, 4.2], "O81": [3.28, 9.22, 3.05], "O82": [6.9, 3.76, 3.36], "O83": [3.99, 4.46, 0.53], "O84": [5.77, 0.53, 10.38], "O86": [1.05, 9.02, 1.63], "O87": [5.23, 3.03, 5.12], "O88": [10.17, 4.64, 4.54], "O91": [10.17, 7.67, -0.14], "O92": [2.71, 8.43, 10.14], "O95": [10.59, 1.9, 8.56], "O97": [4.49, 5.27, 6.2], "O98": [8.68, 12.11, 9.93], "O101": [-0.48, 8.25, 3.35], "O102": [1.68, 7.15, 7.75], "O103": [5.14, 0.16, 3.13], "O104": [1.92, 5.03, 6.14], "O105": [9.33, 2.92, 11.35], "O106": [10.31, 5.86, 2.25], "C109": [10.6, 3.73, -0.12]}}, {"charge": "+3", "unpaired_electrons": 1, "carriers": "on or beside the defect", "formation_energy_in_r2scan_ev": -2.72, "correction_included_in_hse06_ev": 0.95, "bonds_of_the_added_C": "O at 1.33, O at 1.33, O at 1.37 Å", "atoms_with_most_spin": [{"atom": "C109", "spin": 0.5}, {"atom": "O73", "spin": 0.11, "from_the_added_atom_angstrom": 1.4, "bonds": "C at 1.37, Hf at 2.27, Hf at 2.28, Hf at 2.86 Å"}], "unpaired_electrons_tried_in_either_method": [1], "starts": {"HSE06": 1, "r²SCAN": 23}, "largest_force_ev_per_angstrom": 0.045, "relaxed_positions_of_atoms_that_moved_over_0.15_angstrom": {"Hf1": [7.95, 4.33, 10.31], "Hf4": [5.7, 4.53, 1.77], "Hf5": [9.27, 2.65, 7.0], "Hf7": [9.88, 1.04, 3.87], "Hf8": [9.73, 9.26, 1.23], "Hf11": [1.14, 4.94, 3.95], "Hf13": [2.71, 9.22, 8.49], "Hf14": [6.85, 1.58, 9.01], "Hf15": [8.8, 4.63, 2.97], "Hf16": [1.07, 5.26, 8.2], "Hf19": [8.92, 1.37, 1.15], "Hf21": [7.78, 10.82, 5.95], "Hf22": [0.85, 5.89, 0.79], "Hf23": [3.07, 6.97, 6.07], "Hf24": [1.45, 8.73, 3.67], "Hf25": [3.51, 6.68, 10.65], "Hf26": [1.48, 0.05, 6.26], "Hf28": [3.32, 3.5, 6.0], "Hf30": [6.19, 1.77, 3.92], "Hf31": [6.18, 4.9, 5.13], "Hf32": [9.03, 5.61, 6.17], "Hf33": [1.32, -0.33, 1.14], "Hf34": [10.65, 8.6, 6.74], "Hf35": [1.69, 1.72, 9.34], "O38": [5.2, 6.59, 1.08], "O40": [10.95, 1.29, 1.96], "O41": [2.42, 3.49, 8.38], "O42": [7.94, 1.06, 4.82], "O43": [9.25, 10.99, 2.29], "O44": [10.59, 1.69, 5.71], "O45": [9.19, 2.65, 2.89], "O47": [2.21, 6.69, 3.97], "O49": [4.74, 2.69, 2.22], "O50": [7.61, 5.05, 1.22], "O52": [3.69, 10.24, 5.79], "O53": [2.42, 0.33, 8.15], "O55": [5.56, 0.39, 5.61], "O56": [1.82, 4.47, 2.06], "O57": [1.08, 2.94, 0.02], "O58": [6.29, -0.21, 8.01], "O59": [2.6, 6.9, 1.31], "O62": [4.09, 7.8, 7.63], "O63": [6.97, 1.49, 1.82], "O64": [10.32, 4.38, 7.26], "O65": [2.42, 3.48, 4.29], "O66": [2.89, 1.58, 6.18], "O69": [10.33, 10.87, -0.1], "O70": [2.97, 0.82, 1.52], "O71": [9.93, 6.78, 7.85], "O72": [7.99, 3.82, 5.88], "O73": [10.18, 4.72, 10.18], "O74": [3.31, 1.97, 10.57], "O76": [9.39, 9.7, 5.5], "O77": [5.0, 5.44, 3.42], "O78": [4.48, 10.11, 8.6], "O79": [1.61, 8.5, 5.7], "O80": [1.15, 10.68, 4.17], "O82": [6.87, 3.77, 3.4], "O86": [1.06, 9.15, 1.67], "O87": [5.19, 3.08, 5.21], "O88": [10.13, 4.69, 4.56], "O91": [10.24, 7.68, -0.1], "O92": [2.69, 8.48, 10.25], "O95": [10.55, 1.93, 8.51], "O96": [1.1, -0.14, 10.24], "O97": [4.49, 5.33, 6.31], "O98": [8.71, 12.24, 9.95], "O101": [-0.47, 8.23, 3.33], "O102": [1.63, 7.27, 7.84], "O103": [5.18, 0.15, 3.18], "O104": [1.89, 5.18, 6.26], "O105": [9.39, 3.1, 11.45], "O106": [10.34, 5.81, 2.24], "O108": [9.9, 7.24, 5.37], "C109": [10.69, 3.99, -0.01]}}, {"charge": "+2", "unpaired_electrons": 0, "carriers": "on or beside the defect", "lowest_of_the_charges_tried_at_fermi_levels": "above 3.13 eV and below 3.46 eV", "formation_energy_in_r2scan_ev": -1.08, "correction_included_in_hse06_ev": 0.5, "bonds_of_the_added_C": "O at 1.29, O at 1.30, Hf at 2.27 Å", "other_minima": [{"uncorrected_energy_over_this_in_hse06_ev": 0.35, "unpaired_electrons": 0}], "unpaired_electrons_tried_in_either_method": [0, 2], "starts": {"HSE06": 2, "r²SCAN": 36}, "largest_force_ev_per_angstrom": 0.017, "relaxed_positions_of_atoms_that_moved_over_0.15_angstrom": {"Hf1": [8.03, 4.28, 10.37], "Hf11": [1.11, 4.89, 3.87], "Hf16": [0.96, 5.08, 8.34], "Hf17": [2.9, 3.06, 1.59], "Hf22": [0.95, 6.21, 0.93], "Hf33": [1.26, -0.23, 1.31], "Hf35": [1.7, 1.72, 9.52], "O40": [10.87, 1.35, 2.14], "O41": [2.32, 3.54, 8.68], "O56": [1.97, 4.79, 2.02], "O57": [1.11, 3.14, 0.14], "O59": [2.71, 7.24, 1.19], "O68": [1.65, 5.8, 10.12], "O70": [2.91, 0.9, 1.64], "O71": [9.88, 6.74, 7.84], "O73": [10.25, 4.37, 9.75], "O74": [3.39, 1.93, 10.67], "O86": [1.03, 9.2, 1.77], "O91": [10.17, 7.72, -0.06], "O96": [0.93, 0.12, 10.48], "O102": [1.69, 6.78, 7.62], "O104": [1.98, 4.84, 5.79], "C109": [11.18, 4.58, -0.25]}}, {"charge": "+1", "unpaired_electrons": 1, "carriers": "on or beside the defect", "formation_energy_in_r2scan_ev": 1.69, "correction_included_in_hse06_ev": 0.16, "bonds_of_the_added_C": "O at 1.34, O at 1.39, Hf at 2.29, Hf at 2.30 Å", "atoms_with_most_spin": [{"atom": "C109", "spin": 0.54}, {"atom": "O106", "spin": 0.11, "from_the_added_atom_angstrom": 1.3, "bonds": "C at 1.34, Hf at 2.19, Hf at 2.31 Å"}, {"atom": "Hf22", "spin": 0.1, "from_the_added_atom_angstrom": 2.3, "bonds": "O at 2.01, O at 2.03, O at 2.10, O at 2.16, O at 2.22, C at 2.30, O at 2.31 Å"}], "unpaired_electrons_tried_in_either_method": [1], "starts": {"HSE06": 1, "r²SCAN": 39}, "largest_force_ev_per_angstrom": 0.022, "relaxed_positions_of_atoms_that_moved_over_0.15_angstrom": {"Hf8": [9.74, 9.39, 1.1], "Hf11": [1.22, 4.94, 3.78], "Hf13": [2.75, 9.27, 8.39], "Hf23": [3.03, 6.75, 6.01], "Hf24": [1.58, 8.75, 3.63], "Hf26": [1.48, 0.21, 6.36], "Hf29": [8.4, 8.12, 4.06], "O43": [9.17, 10.89, 2.37], "O44": [10.58, 1.74, 5.69], "O47": [2.37, 6.67, 3.9], "O50": [7.46, 5.38, 1.08], "O56": [1.35, 4.43, 1.76], "O57": [1.19, 2.07, 0.41], "O59": [2.64, 7.02, 1.3], "O62": [4.01, 7.7, 7.59], "O65": [2.59, 3.32, 3.61], "O67": [9.62, 9.36, 8.32], "O76": [9.4, 9.67, 5.36], "O78": [4.5, 10.12, 8.6], "O79": [1.59, 8.26, 5.63], "O80": [1.13, 10.56, 4.35], "O88": [10.12, 4.75, 4.14], "O91": [10.35, 7.96, -0.27], "O92": [2.69, 8.41, 10.09], "O94": [6.94, 9.09, 5.03], "O95": [10.6, 1.87, 8.44], "O96": [1.11, -0.4, 10.15], "O101": [-0.33, 7.81, 3.14], "O102": [1.48, 6.81, 7.61], "O106": [9.74, 6.25, 1.83], "O108": [9.83, 7.23, 5.24], "C109": [10.71, 6.89, 2.5]}}, {"charge": "0", "unpaired_electrons": 0, "carriers": "on or beside the defect", "lowest_of_the_charges_tried_at_fermi_levels": "above 3.46 eV and below 3.53 eV", "formation_energy_in_r2scan_ev": 4.2, "bonds_of_the_added_C": "O at 1.42, O at 1.42, Hf at 2.23, Hf at 2.36, Hf at 2.45 Å", "unpaired_electrons_tried_in_either_method": [0, 2], "starts": {"HSE06": 1, "r²SCAN": 36}, "largest_force_ev_per_angstrom": 0.03, "relaxed_positions_of_atoms_that_moved_over_0.15_angstrom": {"Hf2": [6.6, 8.2, 0.82], "Hf3": [5.15, 9.71, 4.39], "Hf4": [5.74, 4.49, 1.45], "Hf6": [9.78, 0.12, 9.26], "Hf7": [9.77, 0.53, 4.11], "Hf8": [9.86, 9.27, 1.1], "Hf9": [4.31, 7.14, 2.85], "Hf11": [1.14, 5.06, 3.64], "Hf13": [2.79, 8.97, 8.28], "Hf15": [8.77, 4.4, 2.71], "Hf16": [0.77, 5.19, 8.51], "Hf19": [8.94, 1.43, 1.3], "Hf22": [0.84, 6.23, 0.63], "Hf24": [1.67, 8.51, 3.41], "Hf25": [3.6, 6.68, 10.65], "Hf26": [1.55, 0.11, 6.24], "Hf27": [8.74, 7.81, 9.14], "Hf29": [8.14, 7.98, 3.78], "Hf30": [6.67, 1.78, 3.79], "Hf34": [10.66, 8.59, 6.48], "Hf35": [1.57, 1.69, 9.56], "O38": [5.3, 6.63, 1.03], "O40": [10.78, 1.21, 2.32], "O43": [9.1, 10.78, 2.36], "O44": [10.59, 1.63, 5.74], "O45": [8.82, 2.31, 3.3], "O47": [2.62, 6.52, 3.84], "O48": [1.15, 9.85, 7.33], "O50": [7.59, 5.32, 1.11], "O51": [7.75, 6.01, 4.03], "O52": [3.67, 10.17, 5.89], "O53": [2.4, 0.68, 8.07], "O56": [1.46, 4.59, 1.65], "O59": [2.75, 7.12, 1.34], "O61": [8.32, 8.03, 1.73], "O63": [6.98, 1.42, 1.78], "O65": [2.48, 3.39, 3.52], "O66": [3.0, 1.59, 5.91], "O67": [9.53, 9.51, 8.15], "O71": [9.82, 6.86, 7.65], "O74": [3.34, 1.99, 10.57], "O75": [8.37, 0.91, 7.76], "O76": [9.64, 10.07, 5.4], "O77": [5.02, 5.31, 3.27], "O78": [4.38, 10.13, 8.57], "O79": [1.48, 8.0, 5.39], "O80": [1.22, 10.4, 4.28], "O81": [3.56, 9.13, 3.15], "O82": [6.89, 3.78, 3.12], "O84": [5.72, 0.53, 10.54], "O85": [6.09, 8.34, 2.84], "O86": [1.12, 9.42, 1.67], "O88": [10.12, 4.79, 4.29], "O90": [7.01, 8.45, 8.12], "O91": [10.38, 8.05, -0.51], "O92": [2.72, 8.36, 10.06], "O93": [4.65, 7.61, 4.89], "O94": [7.09, 9.13, 5.03], "O95": [10.48, 1.94, 8.52], "O96": [1.03, -0.31, 10.12], "O98": [8.73, 12.41, 10.06], "O99": [8.01, 9.27, -0.47], "O101": [-0.53, 8.07, 3.29], "O102": [1.6, 6.96, 7.63], "O105": [9.01, 3.21, 12.01], "O106": [10.1, 6.13, 2.14], "O108": [9.45, 7.44, 5.27], "C109": [10.8, 7.35, 2.37]}}, {"charge": "−1", "unpaired_electrons": 1, "carriers": "on or beside the defect", "formation_energy_in_r2scan_ev": 6.93, "correction_included_in_hse06_ev": -0.01, "bonds_of_the_added_C": "O at 1.37, Hf at 2.27, Hf at 2.36, Hf at 2.41, Hf at 2.81, Hf at 2.87 Å", "atoms_with_most_spin": [{"atom": "C109", "spin": 0.55}, {"atom": "O106", "spin": 0.18, "from_the_added_atom_angstrom": 1.4, "bonds": "C at 1.37, Hf at 2.17, Hf at 2.21 Å"}], "other_minima": [{"uncorrected_energy_over_this_in_hse06_ev": 0.11, "unpaired_electrons": 1}], "unpaired_electrons_tried_in_either_method": [1, 3], "starts": {"HSE06": 2, "r²SCAN": 39}, "largest_force_ev_per_angstrom": 0.027, "relaxed_positions_of_atoms_that_moved_over_0.15_angstrom": {"Hf7": [9.79, 0.5, 3.9], "Hf13": [2.82, 9.25, 8.27], "Hf15": [8.75, 4.43, 2.69], "Hf24": [1.38, 8.49, 3.55], "Hf26": [1.45, 0.15, 6.29], "O40": [10.77, 1.23, 2.25], "O42": [7.92, 0.72, 4.98], "O43": [8.88, 11.05, 2.06], "O44": [10.47, 1.57, 5.63], "O45": [8.79, 2.34, 3.23], "O47": [2.43, 6.58, 3.88], "O50": [7.52, 5.36, 1.1], "O53": [2.41, 0.48, 8.15], "O56": [1.45, 4.53, 1.74], "O59": [2.68, 7.09, 1.29], "O62": [4.07, 7.68, 7.53], "O63": [6.92, 1.71, 1.64], "O66": [2.94, 1.63, 6.05], "O76": [9.29, 9.5, 5.77], "O78": [4.48, 10.18, 8.66], "O79": [1.57, 8.16, 5.6], "O80": [1.26, 10.51, 4.31], "O81": [3.29, 9.11, 3.26], "O86": [1.08, 9.4, 1.7], "O91": [10.29, 7.99, -0.26], "O92": [2.69, 8.36, 9.95], "O93": [4.57, 7.64, 4.9], "O95": [10.6, 1.86, 8.42], "O96": [1.13, -0.38, 10.14], "O101": [-0.66, 9.1, 3.6], "O106": [9.98, 6.09, 1.9], "C109": [10.71, 7.07, 2.5]}}, {"charge": "−2", "unpaired_electrons": 0, "carriers": "on or beside the defect", "lowest_of_the_charges_tried_at_fermi_levels": "above 3.53 eV and below 3.99 eV", "formation_energy_in_r2scan_ev": 9.66, "correction_included_in_hse06_ev": 0.16, "bonds_of_the_added_C": "O at 1.46, Hf at 2.22, Hf at 2.29, Hf at 2.29, Hf at 2.66, Hf at 2.73 Å", "unpaired_electrons_tried_in_either_method": [0, 2], "starts": {"HSE06": 2, "r²SCAN": 44}, "largest_force_ev_per_angstrom": 0.047, "relaxed_positions_of_atoms_that_moved_over_0.15_angstrom": {"Hf7": [9.82, 0.54, 3.9], "Hf11": [1.08, 5.06, 3.68], "Hf13": [2.84, 9.25, 8.25], "Hf15": [8.77, 4.45, 2.7], "Hf22": [0.8, 6.21, 0.75], "Hf24": [1.37, 8.48, 3.55], "Hf26": [1.47, 0.16, 6.28], "O40": [10.78, 1.26, 2.24], "O42": [7.94, 0.72, 4.99], "O43": [8.9, 11.06, 2.05], "O44": [10.48, 1.58, 5.65], "O47": [2.48, 6.59, 3.91], "O50": [7.52, 5.37, 1.1], "O52": [3.58, 10.16, 6.04], "O53": [2.42, 0.51, 8.15], "O56": [1.47, 4.55, 1.7], "O59": [2.7, 7.12, 1.3], "O62": [4.07, 7.69, 7.52], "O63": [6.93, 1.73, 1.64], "O66": [2.95, 1.64, 6.02], "O76": [9.28, 9.44, 5.82], "O78": [4.47, 10.21, 8.67], "O79": [1.58, 8.17, 5.62], "O80": [1.3, 10.55, 4.3], "O81": [3.29, 9.1, 3.3], "O86": [1.09, 9.41, 1.72], "O91": [10.28, 8.0, -0.26], "O92": [2.69, 8.36, 9.93], "O93": [4.6, 7.64, 4.91], "O95": [10.6, 1.86, 8.44], "O96": [1.15, -0.37, 10.15], "O98": [8.81, 12.39, 9.94], "O101": [-0.66, 9.22, 3.67], "O106": [10.01, 6.04, 1.97], "C109": [10.72, 7.19, 2.51]}}, {"charge": "−3", "unpaired_electrons": 1, "carriers": "on or beside the defect", "formation_energy_in_r2scan_ev": 13.46, "correction_included_in_hse06_ev": 0.5, "bonds_of_the_added_C": "Hf at 2.15, Hf at 2.16, Hf at 2.21, Hf at 2.27 Å", "atoms_with_most_spin": [{"atom": "C109", "spin": 0.61}, {"atom": "O73", "spin": 0.13, "from_the_added_atom_angstrom": 2.4, "bonds": "Hf at 2.15, Hf at 2.15, Hf at 2.19, Hf at 2.75 Å"}], "other_minima": [{"uncorrected_energy_over_this_in_hse06_ev": 0.12, "unpaired_electrons": 1}], "unpaired_electrons_tried_in_either_method": [1], "starts": {"HSE06": 2, "r²SCAN": 43}, "largest_force_ev_per_angstrom": 0.034, "relaxed_positions_of_atoms_that_moved_over_0.15_angstrom": {"Hf5": [9.44, 2.77, 7.4], "Hf16": [0.65, 5.0, 8.66], "Hf27": [8.85, 7.51, 9.42], "Hf35": [1.43, 1.87, 9.67], "O39": [7.32, 6.09, 9.5], "O42": [7.85, 0.84, 4.96], "O48": [0.97, 9.84, 7.58], "O52": [3.41, 10.26, 6.16], "O53": [2.47, 0.72, 8.32], "O64": [10.39, 4.46, 6.84], "O66": [2.89, 1.67, 6.09], "O71": [9.58, 6.8, 7.6], "O73": [10.46, 3.49, 9.14], "O74": [3.34, 1.96, 10.62], "O78": [4.46, 10.06, 8.58], "O91": [10.44, 8.17, -0.07], "O95": [10.8, 1.39, 8.08], "O107": [7.85, 3.39, 8.56], "C109": [10.13, 5.89, -0.98]}}, {"charge": "−4", "unpaired_electrons": 0, "carriers": "on or beside the defect", "lowest_of_the_charges_tried_at_fermi_levels": "above 3.99 eV", "formation_energy_in_r2scan_ev": 15.98, "correction_included_in_hse06_ev": 1.0, "bonds_of_the_added_C": "Hf at 2.07, Hf at 2.09, Hf at 2.14, Hf at 2.17 Å", "unpaired_electrons_tried_in_either_method": [0], "starts": {"HSE06": 1, "r²SCAN": 40}, "largest_force_ev_per_angstrom": 0.036, "relaxed_positions_of_atoms_that_moved_over_0.15_angstrom": {"Hf5": [9.53, 2.69, 7.46], "Hf6": [9.95, -0.17, 9.28], "Hf7": [9.8, 1.04, 4.07], "Hf16": [0.58, 4.92, 8.71], "Hf22": [0.71, 6.19, 0.65], "Hf27": [8.9, 7.49, 9.47], "Hf35": [1.52, 1.76, 9.64], "O39": [7.3, 6.12, 9.52], "O41": [2.34, 3.48, 8.71], "O42": [7.88, 0.85, 4.98], "O48": [1.0, 9.76, 7.57], "O53": [2.51, 0.53, 8.32], "O64": [10.31, 4.44, 6.85], "O71": [9.53, 6.79, 7.6], "O72": [7.79, 3.86, 5.62], "O73": [10.63, 3.34, 9.06], "O91": [10.52, 8.29, -0.05], "O95": [10.86, 1.25, 8.06], "C109": [10.09, 5.91, -1.02]}}]}